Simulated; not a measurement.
{"material": "amorphous In₇₈Ga₂₂ oxide", "nominal_atomic_percent": {"Ga": 8.8, "In": 31.2, "O": 60.0}, "how_its_cells_were_made": "The learned potential PET-MAD-S 1.6 cooled 6 melts of about 100 atoms (starting temperature 3300 to 4200 K) at 72 to 680 K/ps, with its pressure corrected to DFT's, to 45% of their starting temperature, and then to 300 K in a few ps. VASP, in r²SCAN+rVV10 without spin, then relaxed each glass's atoms and volume at 0 K. Springs kept the hot anions from pairing. So fast a quench leaves more disorder than a real glass has, and the composition may really crystallise or unmix.", "cell": "Number 5 of 6. One cell's values scatter about the glass's.", "atoms_in_the_cell": {"Ga": 9, "In": 31, "O": 60}, "structure": {"method": "A learned potential's quench, last relaxed in r²SCAN+rVV10 by our DFT code.", "cubic_cell_side_angstrom": 10.897, "positions_angstrom": {"Ga": [[4.96, 3.02, 1.48], [6.77, 6.16, 5.72], [2.09, 6.82, 0.82], [9.67, 9.9, 8.46], [1.77, 9.59, 9.92], [0.6, 7.0, 3.28], [2.57, 3.83, 10.54], [9.6, 2.2, 2.34], [6.81, 3.12, 3.78]], "In": [[7.81, 2.82, 10.65], [8.13, 8.33, 3.15], [9.09, 7.73, 0.17], [7.16, 5.53, 1.62], [9.11, 0.7, 5.16], [10.47, 4.72, 0.57], [1.44, 5.11, 5.92], [3.25, 9.05, 4.29], [0.88, 6.81, 8.89], [8.88, 5.02, 8.32], [4.14, 2.92, 4.97], [7.73, 10.52, 0.36], [1.79, 3.76, 2.83], [2.89, 0.42, 1.94], [3.12, 2.59, 7.93], [6.55, 2.27, 7.16], [4.82, 0.4, 9.96], [0.13, 1.45, 10.71], [9.85, 7.64, 5.88], [7.04, 9.6, 6.15], [1.28, 1.28, 4.75], [5.49, 4.85, 8.67], [5.95, 0.08, 3.38], [5.26, 8.23, 1.27], [3.96, 10.57, 6.98], [9.52, 4.21, 4.88], [10.63, 2.37, 7.8], [0.12, 9.83, 2.4], [6.43, 8.01, 9.14], [3.95, 7.39, 7.11], [4.24, 6.02, 3.52]], "O": [[1.3, 10.69, 0.59], [4.89, 3.73, 6.87], [6.17, 4.05, 0.46], [3.76, 6.77, 1.56], [8.72, 3.91, 1.53], [9.86, 6.17, 10.02], [6.79, 9.57, 1.99], [0.89, 5.52, 2.12], [6.01, 1.99, 5.02], [6.81, 1.07, 10.16], [10.33, 6.28, 7.38], [6.33, 1.87, 2.35], [4.19, 9.76, 2.47], [8.3, 9.17, 9.57], [7.81, 10.24, 4.27], [7.01, 7.02, 0.03], [2.98, 1.43, 6.11], [0.48, 3.31, 4.45], [9.19, 9.38, 6.79], [7.48, 4.77, 4.69], [1.8, 10.4, 3.61], [1.68, 2.4, 9.71], [1.37, 3.54, 7.25], [7.17, 3.62, 8.72], [2.37, 7.18, 4.05], [10.82, 0.94, 6.25], [4.15, 1.46, 0.7], [0.23, 8.92, 9.07], [10.73, 5.96, 4.77], [5.27, 4.07, 3.17], [0.33, 2.81, 1.48], [10.4, 0.76, 3.33], [2.88, 1.98, 3.4], [9.08, 1.3, 0.79], [7.75, 0.66, 6.8], [8.61, 2.5, 3.93], [2.82, 8.98, 6.35], [6.14, 6.94, 2.82], [4.9, 1.22, 8.02], [7.18, 6.15, 7.58], [4.0, 3.69, 9.46], [2.24, 6.29, 7.38], [5.05, 10.11, 5.07], [9.19, 3.54, 6.81], [2.32, 7.86, 10.17], [10.31, 8.42, 3.94], [8.9, 6.68, 2.05], [5.0, 6.58, 5.47], [0.88, 7.99, 1.67], [1.5, 5.36, 10.49], [10.14, 0.7, 8.99], [2.94, 4.58, 4.51], [9.77, 3.45, 9.72], [4.77, 6.73, 8.9], [3.01, 10.58, 9.01], [3.26, 3.89, 1.33], [5.59, 9.01, 7.49], [5.53, 9.41, 10.48], [7.8, 7.64, 5.21], [9.3, 9.42, 1.32]]}}, "density": {"method": "The volume that VASP's r²SCAN+rVV10 gave after the learned potential's quench.", "known_error": "It was 4% from the measured density (root mean square) in 45 oxide glasses and dense films.", "g_per_cm3": 6.61}, "thermal_conductivity": {"method": "Calculated by the harmonic theory of Allen and Feldman, in r²SCAN+rVV10 without spin, by our plane-wave PAW DFT code. That relaxed the cell's atoms again at its volume, to 0.003 eV/Å, and found its force constants by perturbation theory, at 500 eV and Γ. They were interpolated to 4×4×4 wavevectors, with the long-ranged forces of the Born charges. A mode's diffusivity sums its couplings to the others by the heat flux, and we gave that sum's delta function a Gaussian's standard deviation of 1 meV, which is four spacings of the lower half of the modes. The modes have Bose–Einstein statistics, and the structure is frozen at every temperature. Anharmonicity, the long free paths of sound waves, any electrons' heat and a film's interfaces are left out.", "known_error": "It usually reads low, and it failed its check on films. For about 55 bulk oxide glasses at room temperature, it gave a median 0.8 of the measured value, and 0.65 to 1.1 for eight in ten. About a quarter of those were measured as diffusivities, which we multiplied by our own heat capacities. For 19 oxide and nitride films the median was 0.8 too, but that range was 0.5 to 1.6, and it predicted the changes between one laboratory's films no better than assuming none. In–Zn and In–Ga–Zn oxides read 0.45 to 0.75, and no oxide of Hf or Zr could be checked. Other temperatures are nearly unchecked, and the cold values can be much lower still, as Si₃N₄'s was at 100 K.", "at_300_k_w_per_m_k": 0.803, "along_x_y_and_z_at_300_k_w_per_m_k": [0.791, 0.828, 0.789], "by_temperature_w_per_m_k": {"100 K": 0.451, "150 K": 0.591, "200 K": 0.689, "250 K": 0.756, "300 K": 0.803, "400 K": 0.859, "500 K": 0.89, "600 K": 0.907}}, "dielectric_response": {"method": "Perturbation theory in r²SCAN+rVV10 by our DFT code, on a shifted 2×2×2 mesh, with the ions' part from the harmonic modes at Γ. One soft mode can dominate that part in a cell.", "known_error": "These weren't themselves checked against measurements. In 356 oxide cells both constants were a median 2% above those of a method in VASP, whose static constant erred by about 25% against measured oxides. That one was 1.6 to 1.8 times too high for five of nine films with much La or Zr, and only 0.4 to 0.6 of the four highest measured constants, those of Nb₂O₅, SrTa₂O₆, LaLuO₃ and a bismuth borate.", "electronic_dielectric_constant": 4.31, "static_dielectric_constant": 14.6, "mean_born_charges_e": {"Ga": 3.0, "In": 3.23, "O": -2.12}}, "notes_on_the_results": {"remarks": ["2 of the 6 melts showed Bragg peaks at first, and ended amorphous only when cooled again, faster."]}, "run_times": ["r²SCAN+rVV10 relaxation, perturbation theory with a field and Allen–Feldman sums in our DFT code (100 atoms): 706 s on 16 vCPUs (AMD EPYC)."]}